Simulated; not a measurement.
{"formula": "C13H21NO4S", "space_group": "C2", "property": "Bader charges", "method": {"name": "r²SCAN+rVV10, with Bader's analysis of the density", "program": "our DFT code", "known_error": "In our tests on over 100 crystals, our DFT code's and VASP's mean charges of an element differed by 0.01 e in the median, and by about 0.3 e at most, in perchlorates, where our DFT code's match a calculation with all the electrons."}, "notes": ["Sites are numbered by element in the order of the structure's list, and are given only where an element's atoms differ by 0.05 e or more.", "A Bader charge is not an oxidation state: in a salt it's usually smaller, and in an alloy it also counts how the atoms share the space.", "Our own script averages the atoms' charges, and gives any maximum of the density on a bond between two like atoms of a non-metal or metalloid to those atoms.", "The remaining notes are on the crystal's structure and ground state.", "In a crystal of molecules, the gap in r²SCAN+rVV10 was typically 35 to 45% narrower than by G₀W₀ in our tests."], "structure": {"cell": {"a": 16.325, "b": 7.455, "c": 11.299, "beta": 115.22}, "sites": [["C", "4c", 0.0005, 0.0035, 0.2823], ["C", "4c", 0.0089, 0.9789, 0.1543], ["C", "4c", 0.0727, 0.1337, 0.3684], ["C", "4c", 0.1074, 0.5, 0.7729], ["C", "4c", 0.1583, 0.7371, 0.6085], ["C", "4c", 0.1653, 0.5407, 0.5676], ["C", "4c", 0.1732, 0.0536, 0.2739], ["C", "4c", 0.1832, 0.2431, 0.2212], ["C", "4c", 0.205, 0.5447, 0.7986], ["C", "4c", 0.2171, 0.738, 0.7584], ["C", "4c", 0.2345, 0.4601, 0.6956], ["C", "4c", 0.2374, 0.9948, 0.0585], ["C", "4c", 0.2493, 0.2592, 0.6989], ["H", "4c", 0.0103, 0.1006, 0.905], ["H", "4c", 0.0091, 0.8748, 0.3324], ["H", "4c", 0.0333, 0.8693, 0.9042], ["H", "4c", 0.0668, 0.0556, 0.7375], ["H", "4c", 0.0618, 0.2677, 0.3238], ["H", "4c", 0.0567, 0.5328, 0.6753], ["H", "4c", 0.0734, 0.146, 0.4652], ["H", "4c", 0.0895, 0.5728, 0.8422], ["H", "4c", 0.0883, 0.7736, 0.5849], ["H", "4c", 0.1014, 0.3572, 0.7905], ["H", "4c", 0.1008, 0.4702, 0.5348], ["H", "4c", 0.1122, 0.3988, 0.0758], ["H", "4c", 0.1662, 0.0256, 0.0246], ["H", "4c", 0.1745, 0.3443, 0.2852], ["H", "4c", 0.1833, 0.8325, 0.5582], ["H", "4c", 0.1869, 0.5308, 0.4895], ["H", "4c", 0.2009, 0.845, 0.811], ["H", "4c", 0.2118, 0.1836, 0.7425], ["H", "4c", 0.2364, 0.2039, 0.603], ["H", "4c", 0.2364, 0.5663, 1.0024], ["H", "4c", 0.2449, 0.8518, 0.0443], ["O", "4c", 0.0895, 0.6297, 0.2704], ["O", "4c", 0.1188, 0.2702, 0.0912], ["O", "4c", 0.117, 0.6484, 0.0747], ["O", "4c", 0.1611, 0.0699, 0.3915], ["N", "4c", 0.1037, 0.94, 0.1803], ["S", "4c", 0.1322, 0.7252, 0.2005]], "relaxed_in": "r²SCAN+rVV10", "starting_structure": "a measured one from the Crystallography Open Database"}, "values": {"mean_charges_e": {"C": 0.16, "H": 0.06, "O": -1.26, "N": -1.33, "S": 3.06}, "charges_of_unlike_sites_e": {"C1": 0.01, "C2": 0.3, "C3": 0.48, "C4": -0.03, "C5": -0.01, "C6": 0.02, "C7": 0.84, "C8": 0.55, "C9": 0.05, "C10": 0.01, "C11": 0.04, "C12": -0.04, "C13": -0.17, "H1": 0.1, "H2": 0.03, "H3": 0.07, "H4": 0.0, "H5": 0.04, "H6": 0.0, "H7": 0.01, "H8": 0.05, "H9": 0.0, "H10": -0.01, "H11": 0.0, "H12": 0.62, "H13": 0.05, "H14": 0.03, "H15": 0.03, "H16": 0.05, "H17": 0.01, "H18": 0.07, "H19": 0.11, "H20": 0.01, "H21": 0.0, "O1": -1.37, "O2": -1.18, "O3": -1.38, "O4": -1.11}, "mean_basin_volumes_Å3": {"C": 7.6, "H": 6.2, "O": 15.7, "N": 9.8, "S": 5.8}}, "ground_state": {"method": "r²SCAN+rVV10", "program": "our DFT code", "energy_above_hull_meV_per_atom": 177, "magnetic_order": "none"}, "notes_on_the_results": {"notes": ["The remaining notes are on the crystal's structure and ground state.", "Its volume ends 5% smaller than in the measured structure from which it began. The calculation leaves out thermal and zero-point expansion."]}, "run_times": {"this_property": ["Our DFT code, r²SCAN+rVV10 single point with Bader charges (80 atoms, 60 k-points): 60 s on 16 vCPUs (Intel Xeon)."]}}